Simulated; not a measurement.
{"formula": "NaCd2Zn2As3", "space_group": "R-3m", "property": "band gap", "method": {"name": "HSE06, without phonons or spin–orbit coupling, but for the values that name the coupling", "program": "dft", "known_error": "In our tests on 27 semiconductors to which it gave under 1 eV, HSE06 missed the measured gap by 0.2 eV on average."}, "notes": ["The change that spin–orbit coupling makes to the gap is from HSE06 made self-consistent with it.", "In our tests on 16 gaps under 4 eV, HSE06 with the coupling was 0.2 eV narrower than measured on average, and it can be 1 eV narrower in an ionic crystal."], "values": {"band_gap_eV": 0.43, "gap_type": "direct", "valence_top_at": "Γ", "conduction_bottom_at": "Γ", "least_direct_gap_eV": 0.43, "band_gap_with_spin_orbit_eV": 0.32, "least_direct_gap_with_spin_orbit_eV": 0.32}, "structure": {"cell": {"a": 4.209, "c": 35.65}, "sites": [["Na", "3a", 0, 0, 0], ["Cd", "6c", 0, 0, 0.2023], ["Zn", "6c", 0, 0, 0.397], ["As", "3b", 0, 0, 0.5], ["As", "6c", 0, 0, 0.2774]], "relaxed_in": "r²SCAN", "starting_structure": "a calculated one from the Open Quantum Materials Database"}, "ground_state": {"method": "r²SCAN", "program": "dft", "energy_above_hull_meV_per_atom": 0, "band_gap_eV": 0.23, "magnetic_order": "none"}, "run_times": {"this_property": ["HSE06 single point with band energies, 2 runs (8 atoms, 100 k-points): 31 s (bands at 2 k-points) and 32 s (bands at 3 k-points) on 16 vCPUs.", "r²SCAN+SOC single point with band energies (8 atoms, 100 k-points, with a search for the band edges over many further k-points): 6 s on 16 vCPUs (AMD EPYC).", "HSE06+SOC single point (8 atoms, 100 k-points): 4.2 min on 16 vCPUs (Intel Xeon).", "HSE06+SOC single point with band energies, 2 runs (8 atoms, 100 k-points, bands at 3 k-points): 3.3 to 3.4 min each on 32 vCPUs (Intel Xeon).", "Together these used 5.0 vCPU-hours."]}}